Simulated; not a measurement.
{"formula": "RbKF3", "space_group": "Imma", "property": "effective masses", "method": {"name": "r²SCAN without spin–orbit coupling or phonons, as the bare bands' conductivity masses, averaged over each edge's carriers at 300 K", "program": "The DFT code and BoltzTraP2 26.3.1"}, "notes": ["A carrier's mass is the harmonic mean over directions.", "The distance to the next band is the least at one k-point, among the states within 0.1 eV of the edge.", "A density-of-states mass is that of one band with both spins which would hold as many carriers.", "The moments are held in their order, which a real crystal may have lost at 300 K. Another order, even of nearly the same energy, can halve or double a heavy mass.", "Values are capped at 50 mₑ. A heavier mass is only rough, and the interpolation's noise can make it far too light.", "Coordinates of k are in the reciprocal axes of the conventional cell.", "The remaining notes are on the crystal's structure and ground state.", "Where the moments lie on non-metals, the gap in r²SCAN can be far narrower than a hybrid functional's.", "r²SCAN can choose the wrong magnetic order, or give one to a crystal that really has none."], "caution": "Some of these results are doubtful; see the notes after them.", "values": {"electron_mass_mₑ": 5.7, "electron_masses_by_direction_mₑ": {"along c": 2.1, "along a": 31, "along b": "over 50"}, "electron_density_of_states_mass_mₑ": 11, "effective_density_of_conduction_states_at_300_K_per_cm3": 9e+20, "conduction_bottom_at": "near k = (0, 0, 0.61)", "distance_to_the_next_conduction_band_of_its_spin_eV": 0.0, "distance_to_the_conduction_bottom_of_the_other_spin_eV": "over 5", "hole_mass_mₑ": 3.3, "hole_masses_by_direction_mₑ": {"along b": 1.1, "along a": "over 50", "along c": "over 50"}, "hole_density_of_states_mass_mₑ": 10, "effective_density_of_valence_states_at_300_K_per_cm3": 8.4e+20, "valence_top_at": "zone-boundary point k = (0, 1, 0)", "distance_to_the_next_valence_band_of_its_spin_eV": 0.12, "distance_to_the_valence_top_of_the_other_spin_eV": 0.0}, "structure": {"cell": {"a": 5.374, "b": 10.407, "c": 7.65}, "sites": [["Rb", "4a", 0, 0, 0], ["K", "4e", 0, 0.25, 0.4263], ["F", "4e", 0, 0.25, 0.0925], ["F", "8h", 0, 0.0246, 0.6234]], "relaxed_in": "r²SCAN", "starting_structure": "a calculated one from the Alexandria database"}, "ground_state": {"method": "r²SCAN", "program": "dft", "energy_above_hull_meV_per_atom": 35, "magnetic_order": "ferromagnetic", "kind_of_order_is_decided_in_this_method": false}, "notes_on_the_results": {"notes": ["Electrons, whose edge lies at a point near k = (0, 0, 0.61): 2.07 mₑ along c, 30.6 along a and 140 along b, with a harmonic mean of 5.74. Their density-of-states mass, that of one band with both spins which would hold as many carriers as all their valleys do, is 10.9 mₑ. At the edge's own wavevector, the next band of its spin lies 0.10 eV higher. Among the states within 0.1 eV of the edge, that vertical distance falls to zero. The other spin's edge lies about 5.19 eV higher.", "Holes, whose edge lies at the zone-boundary point k = (0, 1, 0): 1.14 mₑ along b, 83 along a and 88 along c, with a harmonic mean of 3.34. Their density-of-states mass, that of one band with both spins which would hold as many carriers as all their valleys do, is 10.4 mₑ. At the edge's own wavevector, the next band of its spin lies 0.25 eV lower. Among the states within 0.1 eV of the edge, that vertical distance falls to about 0.12 eV. The other spin's edge lies at about the same level.", "The gap of these bands, 0.96 eV, is well under HSE06's, 2.77, so their edges may be other states than the real ones, or have other shapes.", "The remaining notes are on the crystal's structure and ground state.", "The magnetic order is undecided, since the lowest states are too close to rank with confidence.", "The gap depends on the order: in r²SCAN and on the same k-points, another state, with opposed spins and no net moment, has a gap that is 0.06 eV wider."], "on_the_method": {"known_error": "We have no test on magnets or on bands as narrow as its electrons' and holes', whose masses depend strongly on the functional, and whose real carriers often hop as small polarons."}}, "run_times": {"this_property": ["r²SCAN single point with band energies, 6 runs (10 atoms, 192 k-points, spin-polarised): from 16 s (bands at 54 k-points) to 53 s (bands at 320 k-points) on 16 vCPUs (Intel Xeon), summing to 2.7 min.", "BoltzTraP2, band interpolation and Boltzmann transport (10 atoms, 14 bands, 741 irreducible k-points): 33 s on 4 vCPUs (Intel Xeon).", "Together these used 45 vCPU-minutes."]}}